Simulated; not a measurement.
{"formula": "Th3Si2", "space_group": "P4/mbm", "property": "relaxed structure and ground state", "method": {"name": "PBE", "program": "dft", "in_general": "The crystal is relaxed with density functional theory in a plane-wave PAW code, using PBE, a GGA functional, with spin. DFT starts from a learned potential's guess (PET-MAD or PET-OMat) where that lies near the starting structure, and from the starting structure too where the guess goes far. A few collinear magnetic orders are tried wherever a moment survives, and the relaxation keeps the starting symmetry unless such an order lowers it. All this is at 0 K, for perfectly ordered crystals, without zero-point energy, spin–orbit coupling, a Hubbard U or long-range dispersion forces."}, "notes": ["Thorium has no stable isotope, so this crystal is radioactive."], "structure": {"cell": {"a": 7.842, "c": 4.16}, "sites": [["Th", "2a", 0, 0, 0], ["Th", "4h", 0.1807, 0.6807, 0.5], ["Si", "4g", 0.3871, 0.8871, 0]], "relaxed_in": "PBE", "starting_structure": "a calculated one from the Materials Project", "before_relaxation": {"space_group": "P4/mbm", "cell": {"a": 7.867, "c": 4.156}, "sites": [["Th", "2a", 0, 0, 0], ["Th", "4h", 0.1811, 0.6811, 0.5], ["Si", "4g", 0.3875, 0.8875, 0]]}}, "values": {"volume_Å3_per_atom": 25.59, "density_g_per_cm3": 9.76, "formation_energy_eV_per_atom": -0.656, "band_gap_eV": 0.0, "magnetic_order": "none"}, "notes_on_the_results": {"notes": ["Relaxed Th₃Si₂: space group P4/mbm, 10 atoms in the primitive cell, 25.59 Å³ per atom, 9.76 g/cm³", "Neighbours: Th1 has 4 Si at 3.16 Å and 8 Th at 3.55 Å. Th2 has 6 Si (2 at 3.09 and 4 at 3.15 Å) and 11 Th (4 at 3.55 and 7 at 4.01 to 4.16 Å). Si has 1 Si at 2.50 Å and 8 Th (2 at 3.09, 4 at 3.15 and 2 at 3.16 Å).", "Formation energy: −0.656 eV per atom, from fcc Th (space group Fm-3m) and Si (space group Fd-3m).", "Magnetism: no moments. No lower state came from starting with parallel or opposed spins.", "Band gap (PBE): none, so it is a metal. The density of states at the Fermi level, averaged over about 0.1 eV, is 0.89 per eV per atom."]}, "run_times": {"this_calculation": ["The learned potential PET-MAD, first guess at the structure, which DFT may not use (10 atoms): 13 s on 4 vCPUs (AMD EPYC).", "PBE single point, 10 runs: from 6 s (10 atoms, 160 k-points, light settings) to 23 s (20 atoms, 96 k-points, spin-polarised, light settings) on 4 vCPUs (AMD EPYC), summing to 2.0 min.", "PBE single point (20 atoms, 80 k-points, spin-polarised, light settings): 87 s on 16 vCPUs (Intel Xeon).", "PBE relaxation (10 atoms, 160 k-points, 5 steps): 11 s on 4 vCPUs (AMD EPYC).", "PBE single point with band energies (10 atoms, 180 k-points, bands at 108 k-points): 15 s on 4 vCPUs (AMD EPYC).", "Together these used 34 vCPU-minutes."]}}